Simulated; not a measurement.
{"formula": "CaZnSi", "space_group": "Pnma", "property": "electric field gradients and quadrupole couplings", "method": {"name": "r²SCAN", "program": "dft", "known_error": "In our tests on 74 crystals, 83 quadrupole couplings of various elements lay typically 10% from the measured ones, and within 25% four times in five, though small ones can be far off."}, "notes": ["The gradients are for atoms at rest. Vzz is the tensor's principal value of largest size. A coupling is the size of eQVzz/h, for the isotope's tabulated quadrupole moment Q (Stone, IAEA, INDC(NDS)-0833, 2021)."], "caution": "Some of these results are doubtful; see the notes after them.", "values": {"sites": {"Ca": {"Vzz_1e21_V_per_m2": 0.72, "asymmetry": 0.45, "isotope": "43Ca", "quadrupole_coupling_size_MHz": 0.706, "highest_NQR_line_MHz": 0.148}, "Zn": {"Vzz_1e21_V_per_m2": 4.7, "asymmetry": 0.0, "Vzz_axis": "along a", "isotope": "67Zn", "quadrupole_coupling_size_MHz": 13.9, "highest_NQR_line_MHz": 4.16}, "Si": {"Vzz_1e21_V_per_m2": -1.42, "asymmetry": 0.95}}}, "structure": {"cell": {"a": 7.348, "b": 4.316, "c": 7.451}, "sites": [["Ca", "4c", 0.0021, 0.25, 0.2059], ["Zn", "4c", 0.1795, 0.25, 0.5803], ["Si", "4c", 0.2885, 0.25, 0.9068]], "relaxed_in": "r²SCAN", "starting_structure": "a calculated one from the Open Quantum Materials Database"}, "ground_state": {"method": "r²SCAN", "program": "dft", "energy_above_hull_meV_per_atom": 42, "magnetic_order": "none"}, "notes_on_the_results": {"notes": ["Among the atoms of Zn, Vzz lies along 2 different directions.", "At Ca and Si, a coarser mesh of k-points may change the gradient by up to a quarter, or by 0.04 × 10²¹ V/m² where it is small.", "Where the asymmetry is near 1, Vzz's sign and axis say little.", "The remaining notes are on the crystal's structure and ground state.", "The crystal lies 42 meV per atom above another structure of this formula, one from the Materials Project in space group P6_3/mmc."]}, "run_times": {"this_property": ["r²SCAN single point with electric field gradients, 2 runs (12 atoms): 4 s (400 k-points) and 15 s (792 k-points) on 16 vCPUs."]}}